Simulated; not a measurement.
{"formula": "RbBaTaS4", "space_group": "Pnma", "property": "refractive index and optical absorption", "method": {"name": "r²SCAN+rVV10 by independent particles, moved to HSE06's gap, without excitons, local fields, phonons or spin–orbit coupling", "program": "dft", "known_error": "In our tests on 54 crystals with direct gaps over 1.2 eV, it missed the refractive index measured below the gap by 3% on average, while Abbe numbers were about a quarter too high, and absorption near the edge was often only half the measured."}, "notes": ["The onsets share the error of HSE06's gap. In our tests on 150 semiconductors to which it gave 1 to 4 eV, HSE06 missed the measured gap by 0.3 eV on average, and was up to about 1 eV too narrow in ionic ones.", "The remaining notes are on the crystal's structure and ground state.", "The gap in r²SCAN+rVV10 is typically 20 to 30% too narrow, by our tests."], "values": {"refractive_index_at_long_wavelengths": 2.2, "electronic_permittivity": 4.84, "refractive_index_at_589_nm": 2.32, "refractive_index_at_589_nm_by_polarisation": {"along a": 2.3, "along b": 2.34, "along c": 2.33}, "birefringence_at_long_wavelengths": 0.022, "birefringence_at_589_nm": 0.041, "abbe_number": 13, "onset_of_direct_absorption_at_1_per_μm_eV": 3.42, "onset_above_band_gap_eV": 0.04, "onset_of_direct_absorption_at_10_per_μm_eV": 3.73, "direct_absorption_at_589_nm_per_μm": 0, "efficiency_of_an_ideal_solar_cell_0.5_μm_thick_by_direct_absorption_percent": 1.6}, "structure": {"cell": {"a": 9.342, "b": 7.019, "c": 12.456}, "sites": [["Rb", "4c", 0.1358, 0.25, 0.0897], ["Ba", "4c", 0.4792, 0.25, 0.8245], ["Ta", "4c", 0.2306, 0.25, 0.4211], ["S", "4c", 0.3065, 0.25, 0.5941], ["S", "4c", 0.4878, 0.25, 0.0863], ["S", "8d", 0.1826, 0.0099, 0.8375]], "relaxed_in": "r²SCAN+rVV10", "starting_structure": "a calculated one from the Materials Project"}, "ground_state": {"method": "r²SCAN+rVV10", "program": "dft", "energy_above_hull_meV_per_atom": 0, "magnetic_order": "none"}, "notes_on_the_results": {"notes": ["Every transition is moved up by 0.61 eV, which makes the least direct gap 3.39 eV, as in HSE06. That is also its band gap, to within 0.02 eV.", "The transition across r²SCAN+rVV10's least direct gap, at Γ, is weak: its Kane energy 2|p|²/m is 0.62 eV, as a mean over polarisations (0.00 along a, 1.9 along b and 0.00 along c). The first transition at that point whose mean Kane energy is 1 eV or more lies 0.37 eV higher.", "Some polarisation reaches 1 per μm at 3.39 eV, and at 3.70 eV all of them do, a spread of 0.31 eV. By axis, it is first reached at 3.70 eV along a, 3.39 eV along b and 3.59 eV along c.", "Up to 10 eV, the mean ε₂, smoothed, has peaks of 6.3 at 4.6 eV and 5.1 at 7.5 eV."]}, "run_times": {"this_property": ["HSE06 single point with band energies (28 atoms, 12 k-points, bands at 8 k-points): 34 s on 32 vCPUs (AMD EPYC).", "r²SCAN+rVV10 single point with independent-particle optics, 2 runs (28 atoms, 24 k-points): 35 s (1 k-point for the optics, 101 empty bands) and 9.7 min (184 empty bands) on 16 vCPUs (AMD EPYC).", "Together these used 3.0 vCPU-hours."]}}